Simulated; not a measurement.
{"formula": "Er2Mg3Ru", "space_group": "P4/mmm", "property": "Mössbauer parameters", "of": {"nucleus": "99Ru"}, "method": {"name": "r²SCAN", "program": "our DFT code", "known_error": "In our tests its isomer shifts missed 11 measured ones by 0.06 mm/s on average, of a range of 1.9."}, "notes": ["The parameters are for atoms at rest. Velocities are for the γ ray of 89.4 keV. The coupling is eQVzz, for the excited level's tabulated quadrupole moment Q of +231 mb (Stone, IAEA, INDC(NDS)-0833, 2021).", "The isomer shift is against Ru metal, from the density at the nucleus by a straight line that is fitted to the measured shifts of 11 sites. Four of those are complex ions, which we calculated in salts of our own choice. We haven't compared this nucleus's calculated couplings with measured ones. Any hyperfine field from the 4f moments of Er is left out.", "The remaining notes are on the crystal's structure and ground state.", "Er is calculated as trivalent, with its 4f electrons held in the core, so their moment and levels are left out. Its PAW file is pslibrary's, regenerated with an added f projector that was set by agreement with VASP."], "values": {"sites": {"Ru": {"isomer_shift_mm_per_s": -0.04, "quadrupole_coupling_mm_per_s": 0.51, "Vzz_1e21_V_per_m2": 6.56, "asymmetry": 0, "Vzz_axis": "along c"}}}, "structure": {"cell": {"a": 3.357, "c": 12.263}, "sites": [["Er", "2g", 0, 0, 0.3675], ["Mg", "1a", 0, 0, 0], ["Mg", "2h", 0.5, 0.5, 0.1627], ["Ru", "1d", 0.5, 0.5, 0.5]], "relaxed_in": "r²SCAN", "starting_structure": "a calculated one from the Materials Project"}, "ground_state": {"method": "r²SCAN", "program": "our DFT code", "energy_above_hull_meV_per_atom": 0, "magnetic_order_without_4f_moments": "none"}, "notes_on_the_results": {"notes": ["By Löwdin's projections, Ru's d orbitals hold 7.50 electrons, and dxy + dx²−y² − (dxz + dyz)/2 − dz² is −0.11, with z along the axis of Vzz. These counts move charge from anions to cations, so they compare only between sites with like neighbours, and to about 0.03 electron. A positive imbalance makes Vzz more positive, but uneven p orbitals, which aren't counted, often outweigh it."]}, "run_times": {"this_property": ["Our DFT code, r²SCAN single point with electric field gradients (6 atoms, 2,890 k-points): 13 s on 16 vCPUs (AMD EPYC).", "Our DFT code, r²SCAN single point with electric field gradients (6 atoms, 1,350 k-points): 24 s on 4 vCPUs (AMD EPYC).", "Our DFT code, r²SCAN single point (6 atoms, 676 k-points): 13 s on 4 vCPUs (AMD EPYC).", "Together these used 5.9 vCPU-minutes."]}}